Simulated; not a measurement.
{"formula": "BiCuOSe", "space_group": "P4/nmm", "property": "sound speeds, the Debye temperature, and rough estimates of the thermal conductivity", "method": {"name": "Christoffel's equation for sound, starting from the crystal as relaxed in r²SCAN+D3", "program": "dft", "run_in": "r²SCAN+D3", "by_quantity": ["Debye temperature, longitudinal speed of sound, transverse speed of sound: r²SCAN+D3, from the elastic constants"], "in_general": "The elastic constants, from strained cells in the ground state's own method, give the speeds and the Debye temperature. Cahill's model gives the conductivity of a glass, and Slack's formula a rough one for the crystal, with no scattering calculated and the anharmonicity guessed from Poisson's ratio. In our test on 51 measured crystals, with r²SCAN's elastic constants, Slack's was typically off by a factor of 2.6, either way. The ground state's own program gives the stresses. Our own scripts fit the elastic constants to them, and apply the published formulas."}, "structure": {"origin_choice": 2, "cell": {"a": 3.898, "c": 8.941}, "sites": [["Bi", "2c", 0.25, 0.25, 0.3597], ["Cu", "2a", 0.75, 0.25, 0], ["O", "2b", 0.75, 0.25, 0.5], ["Se", "2c", 0.25, 0.25, 0.8266]], "relaxed_in": "r²SCAN+D3", "starting_structure": "a calculated one from the Materials Project"}, "values": {"longitudinal_sound_speed_of_a_polycrystal_in_km/s": 3.96, "shear_sound_speed_of_a_polycrystal_in_km/s": 2.03, "Debye_mean_of_the_sound_speeds_in_km/s": 2.26, "highest_sound_speed_in_any_direction_in_km/s": 4.27, "lowest_sound_speed_in_any_direction_in_km/s": 1.89, "acoustic_impedance_of_a_polycrystal_in_MRayl": 35.6, "Debye_temperature_from_the_elastic_constants_in_K": 262, "least_lattice_thermal_conductivity_at_300_K_by_Cahill's_model_in_W/(m_K)": 0.64, "lattice_thermal_conductivity_at_300_K_by_Slack's_formula_in_W/(m_K)": 2.9}, "notes_on_the_results": {"notes": ["Sound, from the elastic constants by the DFT code's r²SCAN+D3: in a polycrystal 3.96 km/s lengthwise and 2.03 in shear, from a bulk modulus of 91.6 GPa, a shear modulus of 37.1 GPa and a density of 8.99 g/cm³. Its acoustic impedance is 35.6 MRayl.", "The three waves' speeds in km/s are 4.25, 2.30 and 1.89 along a; 3.51, 1.89 and 1.89 along c. Over all directions they range from 1.89 to 4.27.", "Debye temperature: 262 K, from a mean speed of 2.26 km/s, which is over the single crystal's directions and weights the slowest waves most.", "Cahill's model gives 0.64 W/(m K) at 300 K for the conductivity that its lattice would have as a glass, which is roughly the least that it could have.", "Slack's formula gives 2.9 W/(m K) at 300 K, for 8 atoms in the primitive cell and a Grüneisen parameter of 1.91, which is only guessed from Poisson's ratio, 0.32. No scattering of phonons was calculated."]}, "run_times": {"this_calculation": ["r²SCAN+D3 relaxation in a fixed cell for the elastic constants, 4 runs (8 atoms, 384 k-points): from 16 s (3 steps) to 33 s (5 steps) on 16 vCPUs (AMD EPYC), summing to 88 s.", "r²SCAN+D3 relaxation in a fixed cell for the elastic constants (8 atoms, 384 k-points, 1 step): 13 s on 4 vCPUs (AMD EPYC).", "Together these used 24 vCPU-minutes."]}}